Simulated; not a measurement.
{"material": "amorphous SiO₂/largely crystalline HfO₂ with an oxide layer of 50% Ce and 50% Yb, at 3.6×10¹⁴ cations/cm²", "family": "thinner and thicker dipole layers between amorphous silica and largely crystalline hafnia", "design": {"dopant": "Ce", "codopant": "Yb", "share": 50, "cations": 4}, "added_cations_1e14_per_cm2": {"Ce": 1.81, "Yb": 1.81}, "method": "Learned potentials made this structure. NEP89 quenched the two films, and PET-MAD relaxed them, and then, with every mass set to 25 u, melted the middle of the stack at 5000 K, held it at 3200 K for 4.5 ps, cooled it to 1400 K in 9 ps and then to 100 K, and relaxed it. r²SCAN in VASP at 420 eV (PAW, Γ point, dipole correction) then relaxed it for up to 12 steps, towards 0.12 eV/Å. Atoms tagged 0 stayed where the potentials put them, and those tagged 2 moved as one body. A threshold shift is the vacuum step of a blank, which is the same stack with a layer of HfO₂, less this stack's. The learned potential is poor for open 4f shells, so it melted Lu in place of Yb, and only the DFT relaxation tells the two apart. There Yb is trivalent, with its 4f electrons held in the core, so their levels are left out of the gap. Our DFT code has no PAW file of Eu, Gd or Yb with 4f in the core, so VASP calculated these cells. The undoped ones are our DFT code's. The blank's layer has as many cations as this one. What HSE06 adds to the blank is taken from a blank with eight. No cell was tested for whether bonds still join the silica to the hafnia.", "check_against_measurements": "At this dose the method failed its check. With La, Al and Y, mean shifts from the blank were 0.165 V off, where predicting no shift gives 0.166, though the three came out in the measured order. From the stack with no layer, which wasn't the check's zero, they were 0.05 V off. The measured values were interpolated or scaled from other doses, and the other elements and quantities are unchecked at this one. No measured shift was compared for Ce. No measured shift was compared for Yb.", "limits": "There is no silicon channel, gate metal or fixed charge, and the layer was put at the interface by hand. The potentials have no explicit long-range electrostatics. PET-MAD's energies favour large dipoles more than r²SCAN's do, so it probably exaggerates differences between layers. The slab's free faces can set its gap. The melt's height is fixed by an assumed volume for each oxide, which the added thickness mostly repeats.", "note": "This is one small glass. Its step scatters from glass to glass by 0.6 to 1.2 V, depending on the layer, so only the mean of many is a prediction. A state's shares are of its weight inside VASP's PAW spheres, and another division would give other shares.", "zero_of_the_shifts": "The blank only adds HfO₂ to HfO₂, which should shift nothing, yet its vacuum step lies 0.21 ± 0.05 V from that of the stack with no layer, for an unknown cause. So the zero of these shifts is unsure by about that much, and those from the blank were mostly more negative than the measured ones.", "threshold_shift_of_all_cells_V": {"mean": -0.228, "standard_error": 0.074, "cells": 122, "mean_from_the_stack_with_no_layer": -0.015}, "r2SCAN": {"vacuum_step_hafnia_less_silica_eV": -1.727, "slab_gap_eV": 1.239, "highest_filled_state_shares": {"O": 0.93, "Si": 0.01, "Hf": 0.01, "Yb": 0.05, "Ce": 0.0}, "lowest_empty_state_shares": {"O": 0.02, "Si": 0.0, "Hf": 0.0, "Yb": 0.0, "Ce": 0.98}, "threshold_shift_V": -0.644, "largest_force_left_eV_per_angstrom": 0.19, "dopants": {"Ce": {"effective_coordination_number": 5.21, "oxygen_bond_angstrom": 2.271, "share_of_its_oxygens_on_Si": 0.6, "share_of_its_oxygens_on_Hf": 0.4}, "Yb": {"effective_coordination_number": 5.93, "oxygen_bond_angstrom": 2.223, "share_of_its_oxygens_on_Si": 0.7, "share_of_its_oxygens_on_Hf": 0.5}}, "Si_O_Si_bridges": 41, "oxygens_on_one_Si": 14, "O_O_bonds": 0}, "structure_from_the_learned_potentials": {"cell_angstrom": [10.5, 10.5, 28.0], "elements": "O O Si O Si Si Si O O O O Si O O O O O O O Si O Si O Si O Si Si O O Si O Si O O O O O Si O O Si O Si Si O O Si O O O O Si Si O O O Si O Si O O O O O O O O Si O Si Si O O O O O Hf O O Hf Hf Hf O O Hf O O O O O Hf O O Hf Hf Hf Hf O O O O O Hf O Hf O O O Hf O O O O O O O Hf Hf Hf Hf Hf O Hf Hf O O O O O O Hf O O Hf O O O Hf O O Hf O O O Yb O Ce O O O O O Yb O Ce", "tags": "10101110010010010110101010010010010000111011101000000100111001110110001011212111111121122221121212111121122121122222111111212111111121111221111111111111111", "positions_angstrom": [[3.54, 1.212, 9.83], [4.858, 1.587, 7.482], [4.877, 6.742, 9.348], [4.294, 5.002, 6.561], [1.377, 9.759, 13.145], [3.07, 1.098, 11.399], [0.912, 4.601, 15.393], [9.667, 4.363, 5.965], [8.791, 8.791, 8.108], [2.26, 10.246, 11.84], [9.619, 6.216, 7.628], [8.195, 3.984, 6.586], [3.092, 6.814, 12.362], [8.882, 0.385, 5.014], [7.023, 5.058, 6.23], [10.398, 3.556, 10.04], [2.601, 3.229, 5.749], [4.484, 1.039, 12.278], [7.991, 2.449, 10.489], [2.325, 1.642, 5.85], [8.123, 8.021, 16.379], [7.65, 1.052, 5.86], [6.623, 0.237, 14.238], [9.894, 7.629, 8.365], [5.75, 9.165, 12.496], [5.708, 5.776, 6.818], [1.197, 8.036, 6.089], [10.212, 3.415, 12.6], [0.794, 8.129, 7.686], [0.125, 5.529, 6.535], [5.491, 7.999, 10.145], [8.999, 10.402, 8.114], [2.305, 1.253, 7.453], [9.503, 6.342, 12.393], [0.942, 1.291, 5.107], [7.701, 0.554, 7.412], [5.988, 5.991, 8.405], [3.509, 1.893, 8.36], [6.944, 10.311, 10.483], [7.735, 7.825, 11.301], [3.388, 5.414, 11.684], [0.524, 9.231, 5.236], [6.447, 8.872, 11.053], [5.259, 0.032, 13.358], [2.153, 8.605, 14.025], [8.339, 3.732, 8.183], [0.829, 3.488, 11.437], [3.242, 3.494, 8.369], [4.696, 9.592, 6.926], [5.389, 7.23, 6.156], [7.774, 2.646, 5.807], [4.857, 0.524, 6.224], [4.173, 8.086, 6.833], [8.273, 5.16, 10.402], [3.883, 7.493, 8.327], [3.593, 0.827, 5.241], [8.773, 3.705, 9.767], [7.474, 6.586, 14.25], [8.831, 6.589, 10.951], [1.544, 5.079, 7.195], [6.196, 0.616, 5.326], [4.147, 10.262, 14.511], [4.14, 5.641, 10.252], [9.908, 7.274, 9.945], [0.556, 6.672, 5.468], [9.286, 0.411, 9.607], [1.776, 4.862, 11.51], [10.387, 0.167, 5.594], [2.803, 8.039, 5.973], [2.924, 4.26, 6.964], [8.226, 0.841, 10.768], [10.269, 0.291, 7.204], [5.014, 2.926, 19.734], [8.44, 1.177, 20.158], [6.061, 4.665, 21.162], [4.735, 6.539, 14.91], [1.786, 6.411, 22.139], [7.472, 6.429, 18.451], [0.853, 0.556, 13.937], [1.806, 6.43, 18.116], [6.556, 6.558, 16.029], [3.861, 1.124, 16.201], [4.874, 2.622, 15.051], [8.441, 8.211, 20.152], [9.472, 1.163, 21.917], [7.518, 2.993, 18.381], [3.255, 1.197, 18.324], [6.06, 1.164, 21.17], [8.258, 2.912, 22.264], [3.116, 8.163, 22.101], [6.949, 6.417, 20.544], [5.652, 4.672, 16.249], [2.93, 4.672, 18.51], [1.787, 9.908, 22.143], [4.056, 8.136, 20.284], [6.95, 2.914, 20.545], [1.766, 2.929, 18.117], [8.256, 6.407, 22.26], [0.402, 8.635, 18.066], [10.336, 3.403, 15.167], [3.031, 8.12, 18.557], [0.123, 5.911, 14.762], [9.473, 4.663, 21.904], [2.279, 4.627, 14.527], [6.709, 2.905, 16.097], [3.112, 1.161, 22.09], [0.035, 2.905, 21.201], [7.986, 9.978, 18.219], [6.95, 9.915, 20.548], [8.422, 4.674, 20.183], [2.482, 6.412, 20.283], [8.255, 9.909, 22.27], [0.034, 6.41, 21.204], [0.034, 9.909, 21.212], [6.059, 8.165, 21.171], [0.747, 4.658, 22.977], [4.018, 4.667, 20.256], [4.071, 1.18, 20.257], [7.144, 10.038, 16.246], [8.851, 4.742, 18.136], [4.232, 4.534, 14.615], [2.425, 7.016, 16.346], [9.472, 8.163, 21.913], [9.023, 7.999, 18.172], [3.114, 4.665, 22.089], [5.0, 6.404, 19.737], [2.429, 2.477, 16.318], [2.556, 9.982, 20.28], [10.18, 6.264, 18.356], [5.649, 8.55, 16.204], [3.629, 8.254, 15.411], [5.068, 9.901, 19.689], [0.746, 1.163, 22.986], [9.117, 1.445, 18.226], [8.926, 9.93, 14.978], [4.303, 4.467, 12.63], [10.176, 3.214, 18.377], [1.785, 2.91, 22.137], [0.745, 8.157, 22.984], [0.567, 0.932, 18.204], [1.933, 9.884, 18.294], [8.74, 0.52, 12.253], [1.125, 4.716, 16.972], [2.481, 2.825, 20.234], [8.849, 4.852, 14.061], [8.359, 1.461, 16.362], [9.468, 1.605, 14.124], [1.973, 2.313, 11.533], [7.671, 3.045, 14.322], [0.13, 8.747, 12.714], [2.853, 9.854, 16.533], [5.82, 1.052, 16.836], [1.145, 6.805, 13.071], [8.134, 4.869, 16.27], [8.524, 8.507, 13.615]]}, "structure_after_r2SCAN": {"cell_angstrom": [10.5, 10.5, 28.0], "elements": "O O Si O Si Si Si O O O O Si O O O O O O O Si O Si O Si O Si Si O O Si O Si O O O O O Si O O Si O Si Si O O Si O O O O Si Si O O O Si O Si O O O O O O O O Si O Si Si O O O O O Hf O O Hf Hf Hf O O Hf O O O O O Hf O O Hf Hf Hf Hf O O O O O Hf O Hf O O O Hf O O O O O O O Hf Hf Hf Hf Hf O Hf Hf O O O O O O Hf O O Hf O O O Hf O O Hf O O O Yb O Ce O O O O O Yb O Ce", "tags": "10101110010010010110101010010010010000111011101000000100111001110110001011212111111121122221121212111121122121122222111111212111111121111221111111111111111", "positions_angstrom": [[3.561, 1.205, 9.801], [4.858, 1.587, 7.482], [4.897, 6.775, 9.358], [4.294, 5.002, 6.561], [1.31, 10.126, 13.143], [3.075, 1.294, 11.342], [0.608, 5.321, 15.342], [9.667, 4.363, 5.965], [8.791, 8.791, 8.108], [2.2, 10.516, 11.827], [9.619, 6.216, 7.628], [8.195, 3.984, 6.586], [2.905, 7.205, 12.084], [8.882, 0.385, 5.014], [7.023, 5.058, 6.23], [10.402, 3.734, 9.976], [2.601, 3.229, 5.749], [4.494, 1.283, 12.199], [8.009, 2.57, 10.488], [2.325, 1.642, 5.85], [7.94, 8.591, 16.233], [7.65, 1.052, 5.86], [6.602, 0.495, 14.144], [9.894, 7.629, 8.365], [5.727, 9.393, 12.442], [5.708, 5.776, 6.818], [1.197, 8.036, 6.089], [10.26, 3.465, 12.489], [0.794, 8.129, 7.686], [0.125, 5.529, 6.535], [5.532, 8.058, 10.115], [8.999, 10.402, 8.114], [2.305, 1.253, 7.453], [9.484, 6.543, 12.39], [0.942, 1.291, 5.107], [7.701, 0.554, 7.412], [5.988, 5.991, 8.405], [3.509, 1.893, 8.36], [6.92, 10.442, 10.419], [7.754, 8.018, 11.292], [3.291, 5.713, 11.702], [0.524, 9.231, 5.236], [6.429, 9.007, 11.01], [5.229, 0.273, 13.272], [2.129, 8.984, 13.985], [8.339, 3.732, 8.183], [0.871, 3.682, 11.333], [3.242, 3.494, 8.369], [4.696, 9.592, 6.926], [5.389, 7.23, 6.156], [7.774, 2.646, 5.807], [4.857, 0.524, 6.224], [4.173, 8.086, 6.833], [8.267, 5.304, 10.394], [3.883, 7.493, 8.327], [3.593, 0.827, 5.241], [8.768, 3.837, 9.755], [7.238, 7.12, 14.224], [8.811, 6.749, 10.949], [1.544, 5.079, 7.195], [6.196, 0.616, 5.326], [4.129, 10.663, 14.467], [4.207, 5.706, 10.339], [9.936, 7.35, 9.951], [0.556, 6.672, 5.468], [9.28, 0.468, 9.598], [1.73, 5.079, 11.467], [10.387, 0.167, 5.594], [2.803, 8.039, 5.973], [2.924, 4.26, 6.964], [8.208, 0.954, 10.728], [10.269, 0.291, 7.204], [4.831, 3.582, 19.56], [8.271, 1.809, 19.978], [5.881, 5.319, 20.958], [4.449, 7.016, 15.058], [1.606, 7.066, 21.935], [7.273, 7.022, 18.253], [0.816, 0.97, 13.884], [1.58, 7.06, 18.032], [6.318, 7.079, 16.015], [3.779, 1.715, 16.046], [4.849, 3.106, 14.904], [8.244, 8.799, 19.978], [9.292, 1.817, 21.713], [7.38, 3.577, 18.236], [3.085, 1.862, 18.104], [5.88, 1.819, 20.965], [8.078, 3.567, 22.059], [2.936, 8.817, 21.896], [6.769, 7.072, 20.34], [5.466, 5.145, 16.252], [2.777, 5.34, 18.342], [1.607, 10.563, 21.938], [3.885, 8.803, 20.084], [6.77, 3.568, 20.34], [1.653, 3.583, 17.94], [8.076, 7.061, 22.055], [0.187, 9.314, 18.039], [10.173, 4.026, 15.042], [2.899, 8.781, 18.321], [-0.278, 6.601, 14.828], [9.293, 5.317, 21.7], [1.937, 5.492, 14.424], [6.592, 3.437, 15.978], [2.932, 1.815, 21.886], [-0.145, 3.559, 20.996], [7.804, 10.557, 18.127], [6.77, 10.569, 20.343], [8.234, 5.318, 19.997], [2.318, 7.095, 20.096], [8.075, 10.563, 22.066], [-0.146, 7.065, 20.999], [-0.146, 10.563, 21.008], [5.879, 8.819, 20.967], [0.567, 5.312, 22.773], [3.865, 5.332, 20.074], [3.898, 1.832, 20.066], [6.988, 10.548, 16.162], [8.705, 5.336, 17.998], [3.877, 4.944, 14.856], [2.073, 7.618, 16.271], [9.292, 8.817, 21.708], [8.841, 8.609, 18.026], [2.934, 5.319, 21.885], [4.822, 7.065, 19.562], [2.64, 3.424, 16.13], [2.383, 10.639, 20.08], [9.969, 6.901, 18.218], [5.48, 9.059, 16.255], [3.459, 8.791, 15.503], [4.887, 10.568, 19.508], [0.566, 1.817, 22.782], [8.986, 2.065, 18.077], [8.91, 10.433, 14.974], [4.068, 4.918, 12.893], [10.019, 3.82, 18.274], [1.606, 3.564, 21.933], [0.565, 8.812, 22.78], [0.453, 1.624, 17.894], [1.741, 10.535, 18.109], [8.666, 0.674, 12.25], [0.885, 5.316, 16.92], [2.289, 3.467, 20.018], [8.575, 5.38, 14.054], [8.202, 1.981, 16.257], [9.417, 2.067, 14.013], [2.066, 2.569, 11.39], [7.574, 3.502, 14.22], [0.034, 9.117, 12.773], [2.618, 10.54, 16.347], [5.669, 1.559, 16.715], [1.1, 7.158, 13.076], [7.913, 5.363, 16.172], [8.481, 8.98, 13.646]]}, "run_times": ["melt and quench of 2 cells with the learned potential PET-MAD, 64 runs (155 atoms): 1,972 to 4,486 s each on 4 vCPUs (AMD EPYC, Intel Xeon).", "r²SCAN relaxation in VASP, 128 runs (155 atoms): 1,279 to 12,850 s each on 16 vCPUs (AMD EPYC, Intel Xeon).", "HSE06 single point in VASP, 4 runs (155 atoms): 1,274 to 2,523 s each on 16 vCPUs (AMD EPYC, Intel Xeon)."]}